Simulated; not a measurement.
{"formula": "La6CoPt2Br3", "space_group": "C2/m", "property": "Bader charges", "method": {"name": "r²SCAN+rVV10, with Bader's analysis of the density", "program": "our DFT code", "known_error": "In our tests on over 100 crystals, our DFT code's and VASP's mean charges of an element differed by 0.01 e in the median, and by about 0.3 e at most, in perchlorates, where our DFT code's match a calculation with all the electrons."}, "notes": ["A Bader charge is not an oxidation state: in a salt it's usually smaller, and in an alloy it also counts how the atoms share the space.", "Our own script averages the atoms' charges, and gives any maximum of the density on a bond between two like atoms of a non-metal or metalloid to those atoms.", "Electrons between the atoms, as in an electride, count as an atom's unless the density has a maximum there.", "The values leave out spin–orbit coupling."], "caution": "The crystal's structure or ground state is in some doubt; see the notes after the results.", "values": {"mean_charges_e": {"La": 1.39, "Co": -1.79, "Pt": -1.99, "Br": -0.86}, "mean_basin_volumes_Å3": {"La": 25.0, "Co": 26.3, "Pt": 34.6, "Br": 36.3}}, "structure": {"cell": {"a": 7.257, "b": 12.587, "c": 8.121, "beta": 107.3}, "sites": [["La", "4i", 0.2513, 0, 0.8024], ["La", "8j", 0.2245, 0.1586, 0.1978], ["Co", "2a", 0, 0, 0], ["Pt", "4g", 0, 0.3332, 0], ["Br", "2d", 0, 0.5, 0.5], ["Br", "4h", 0, 0.1657, 0.5]], "relaxed_in": "r²SCAN+rVV10", "starting_structure": "a calculated one from the Alexandria database"}, "ground_state": {"method": "r²SCAN+rVV10", "program": "our DFT code", "energy_above_hull_meV_per_atom": 1, "magnetic_order": "ferromagnetic", "kind_of_order_is_decided_in_this_method": false}, "notes_on_the_results": {"notes": ["The remaining notes are on the crystal's structure and ground state.", "The magnetic order is undecided, since the lowest states are too close to rank with confidence. DFT often gives a metal weak moments that the real one lacks, so this one's may not be real."]}, "run_times": {"this_property": ["Our DFT code, r²SCAN+rVV10 single point with Bader charges (12 atoms, 240 k-points, spin-polarised): 3.9 min on 16 vCPUs (Intel Xeon)."]}}